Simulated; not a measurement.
{"material": "β-AlGaO₃/β-Al₀.₇₅Ga₁.₂₅O₃ on β-Ga₂O₃(010)", "family": "junctions of β-Ga₂O₃'s alloys", "design": {"substrate": "beta-Ga2O3", "face": "010", "first": "beta-AlGaO3", "second": "beta-Al0.75Ga1.25O3"}, "junction": "β-AlGaO₃/β-Al₀.₇₅Ga₁.₂₅O₃ on β-Ga₂O₃(010)", "structure": "β-gallia", "substrate": "β-Ga₂O₃", "face": "(010)", "method": {"program": "dft", "version": "0.2.0 for most permittivities and relaxations of superlattices", "settings": "PAW at 520 eV. Each layer is relaxed in r²SCAN as a strained bulk crystal. Its band edges are those of a dielectric-dependent hybrid, which is PBE0 with its share of exact exchange set once to the inverse of the layer's electronic permittivity in r²SCAN. r²SCAN adds the shifts from a finer k-mesh and from spin–orbit coupling. The potentials at the atoms of an r²SCAN superlattice line up the two layers, whose middles are held while the interfaces relax, and the barriers are the mean of its two interfaces'."}, "check_against_measurements": {"summary": "The barrier for electrons was compared with 10 measured junctions of β-(Al,Ga)₂O₃ on β-Ga₂O₃ (Bhuiyan et al., 2020, 2021 and 2023; Wakabayashi et al., 2018), each a valence offset from photoemission plus measured gaps, with up to 52% Al, which was rounded to eighths. Its mean error was 0.07 eV in a value and 0.12 eV in a change between two junctions, but nine of the ten come from one laboratory and are uncertain by 0.15 to 0.2 eV, and four are on (100), which isn't offered here since its calculated value depends by up to 0.2 eV on where the alloy's cell is cut. The barrier for holes, on which the type of alignment rests, failed its check, and the face's effect, alloys with In or more Al, other substrates and the gaps are unchecked.", "properties": {"barrier for electrons": {"bar": "met", "least_change_taken_as_resolved": "0.2 eV"}}, "failed": {"barrier for holes": "an error in a change of 0.133 eV, against a bar of 0.06 and 0.125 for predicting no change"}}, "warnings": "An alloy is one small ordered cell, the interfaces are undoped, and the atoms don't vibrate. Whether a layer could be grown, or would relax its strain, separate or take another structure, is untested.", "definitions": "The barrier for electrons is the second layer's conduction edge less the first's, and that for holes is the first's valence edge less the second's. Of the four methods, the last is the result, and the only one that the check against measurements speaks of. The substrate only sets the lattice in the plane. Strain is positive under tension, against a lattice that in an alloy is interpolated linearly between calculated ones.", "barriers_from_the_first_layer_into_the_second_eV": {"r²SCAN": {"electrons": -0.291, "holes": 0.058}, "HSE06": {"electrons": -0.28, "holes": 0.05}, "dielectric-dependent hybrid": {"electrons": -0.318, "holes": -0.017}, "that hybrid with spin–orbit coupling": {"electrons": -0.318, "holes": -0.017}}, "calculated_alignment": "between straddling and staggered, as one barrier is under 0.1 eV", "layers": [{"material": "β-AlGaO₃", "is_an_ordered_model_of_an_alloy": true, "strains_along_the_cell_vectors_in_the_plane_percent": [1.66, 1.85], "principal_strains_in_the_plane_percent": [1.64, 1.93], "strain_along_the_growth_percent": -1.58, "mean_bonds_A": {"Al–O": 1.942, "Ga–O in tetrahedra": 1.854}, "electronic_permittivity_r2scan": 3.37, "share_of_exact_exchange": 0.297, "orbitals_of_the_edges_r2scan": {"valence": {"O 2p": 0.981, "Ga 4p": 0.008}, "conduction": {"O 2s": 0.3, "O 2p": 0.061, "Al 3s": 0.198, "Ga 4s": 0.422, "Ga 4p": 0.018}}, "gap_eV": {"r²SCAN": 3.737, "HSE06": 4.881, "dielectric-dependent hybrid": 6.115, "that hybrid with spin–orbit coupling": 6.116}, "structure_before_relaxing_A": {"symbols": ["O", "O", "O", "O", "O", "O", "O", "O", "O", "O", "O", "O", "Al", "Al", "Al", "Al", "Ga", "Ga", "Ga", "Ga"], "cell": [[5.809, 0.0, 0.0], [-2.925066, 11.899769, 0.0], [0.0, 0.0, 2.942612]], "positions": [[0.156354, 1.963462, 0.0], [2.764431, 2.05866, 0.0], [0.04208, 5.902285, 0.0], [2.841854, 5.997484, 0.0], [0.119503, 9.841109, 0.0], [2.72758, 9.936307, 0.0], [4.304387, 0.047599, 1.471306], [1.582036, 3.891225, 1.471306], [4.190113, 3.986423, 1.471306], [-1.306179, 7.913346, 1.471306], [1.301898, 8.008545, 1.471306], [-1.420453, 11.85217, 1.471306], [2.990452, 4.045922, 0.0], [-0.106518, 7.853848, 0.0], [1.356015, 1.903963, 1.471306], [1.527919, 9.995806, 1.471306], [4.354899, 1.070979, 0.0], [-1.470965, 10.82879, 0.0], [-0.008432, 4.878905, 1.471306], [2.892366, 7.020864, 1.471306]]}, "structure_after_relaxing_A": {"symbols": ["O", "O", "O", "O", "O", "O", "O", "O", "O", "O", "O", "O", "Al", "Al", "Al", "Al", "Ga", "Ga", "Ga", "Ga"], "cell": [[5.809, 0.0, 0.0], [-2.925066, 11.899769, 0.0], [0.0, 0.0, 2.927117]], "positions": [[0.203395, 1.934882, 0.0], [2.757639, 2.091436, -0.0], [0.047462, 5.9645, 0.0], [2.836473, 5.935269, 0.0], [0.126295, 9.808333, 0.0], [2.680539, 9.964887, 0.0], [4.299005, -0.014615, 1.463558], [1.588828, 3.858448, 1.463558], [4.143072, 4.015002, 1.463558], [-1.259138, 7.884767, 1.463558], [1.295106, 8.041321, 1.463558], [-1.415071, 11.914385, 1.463558], [2.954693, 4.054115, 0.0], [-0.070759, 7.845654, -0.0], [1.391774, 1.89577, 1.463558], [1.49216, 10.003999, 1.463558], [4.36664, 1.090225, 0.0], [-1.482705, 10.809544, 0.0], [-0.020172, 4.85966, 1.463558], [2.904107, 7.040109, 1.463558]]}}, {"material": "β-Al₀.₇₅Ga₁.₂₅O₃", "is_an_ordered_model_of_an_alloy": true, "strains_along_the_cell_vectors_in_the_plane_percent": [1.24, 1.39], "principal_strains_in_the_plane_percent": [1.22, 1.45], "strain_along_the_growth_percent": -1.25, "mean_bonds_A": {"Al–O": 1.943, "Ga–O": 1.996, "Ga–O in tetrahedra": 1.851}, "electronic_permittivity_r2scan": 3.47, "share_of_exact_exchange": 0.288, "orbitals_of_the_edges_r2scan": {"valence": {"O 2p": 0.985, "Ga 4p": 0.005}, "conduction": {"O 2s": 0.302, "O 2p": 0.054, "Al 3s": 0.13, "Ga 4s": 0.495, "Ga 4p": 0.018}}, "gap_eV": {"r²SCAN": 3.505, "HSE06": 4.651, "dielectric-dependent hybrid": 5.781, "that hybrid with spin–orbit coupling": 5.781}, "structure_before_relaxing_A": {"symbols": ["O", "O", "O", "O", "O", "O", "O", "O", "O", "O", "O", "O", "Al", "Al", "Al", "Ga", "Ga", "Ga", "Ga", "Ga"], "cell": [[5.809, 0.0, 0.0], [-2.925066, 11.899769, 0.0], [0.0, 0.0, 2.967325]], "positions": [[0.156354, 1.963462, 0.0], [2.764431, 2.05866, 0.0], [0.04208, 5.902285, 0.0], [2.841854, 5.997484, 0.0], [0.119503, 9.841109, 0.0], [2.72758, 9.936307, 0.0], [4.304387, 0.047599, 1.483662], [1.582036, 3.891225, 1.483662], [4.190113, 3.986423, 1.483662], [-1.306179, 7.913346, 1.483662], [1.301898, 8.008545, 1.483662], [-1.420453, 11.85217, 1.483662], [2.990452, 4.045922, 0.0], [-0.106518, 7.853848, 0.0], [1.356015, 1.903963, 1.483662], [1.527919, 9.995806, 1.483662], [4.354899, 1.070979, 0.0], [-1.470965, 10.82879, 0.0], [-0.008432, 4.878905, 1.483662], [2.892366, 7.020864, 1.483662]]}, "structure_after_relaxing_A": {"symbols": ["O", "O", "O", "O", "O", "O", "O", "O", "O", "O", "O", "O", "Al", "Al", "Al", "Ga", "Ga", "Ga", "Ga", "Ga"], "cell": [[5.809, 0.0, 0.0], [-2.925066, 11.899769, 0.0], [0.0, 0.0, 2.95376]], "positions": [[0.21836, 1.962715, 0.0], [2.754704, 2.111545, -0.0], [0.033759, 5.935364, -0.0], [2.833933, 5.91884, 0.0], [0.085036, 9.783703, 0.0], [2.744145, 9.946777, -0.0], [4.305986, 0.058262, 1.47688], [1.589529, 3.864084, 1.47688], [4.138182, 4.002829, 1.47688], [-1.268801, 7.844284, 1.47688], [1.271935, 7.977441, 1.47688], [-1.406892, 11.941722, 1.47688], [2.953981, 4.054633, -0.0], [-0.094406, 7.811038, 0.0], [1.396392, 1.922382, 1.47688], [1.501408, 10.006443, 1.47688], [4.375224, 1.144055, -0.0], [-1.46109, 10.853336, -0.0], [-0.026263, 4.848927, 1.47688], [2.89422, 7.009311, 1.47688]]}}], "superlattice": {"thicknesses_A": {"β-Al₀.₇₅Ga₁.₂₅O₃": 10.3, "β-AlGaO₃": 10.2}, "atoms_held": [2, 5, 9, 12, 16, 19, 22, 25, 29, 32, 36, 39, 44, 47, 50, 53, 58, 61, 64, 67, 71, 74, 78, 81, 85, 88, 93, 96, 100, 103, 107, 110, 113, 116, 121, 124, 127, 130, 135, 138], "structure_before_relaxing_A": {"symbols": ["O", "O", "O", "O", "O", "O", "O", "O", "O", "O", "O", "O", "O", "O", "O", "O", "O", "O", "O", "O", "O", "O", "O", "O", "O", "O", "O", "O", "O", "O", "O", "O", "O", "O", "O", "O", "O", "O", "O", "O", "O", "O", "Al", "Al", "Al", "Al", "Al", "Al", "Al", "Al", "Al", "Al", "Ga", "Ga", "Ga", "Ga", "Ga", "Ga", "Ga", "Ga", "Ga", "Ga", "Ga", "Ga", "Ga", "Ga", "Ga", "Ga", "Ga", "Ga", "O", "O", "O", "O", "O", "O", "O", "O", "O", "O", "O", "O", "O", "O", "O", "O", "O", "O", "O", "O", "O", "O", "O", "O", "O", "O", "O", "O", "O", "O", "O", "O", "O", "O", "O", "O", "O", "O", "O", "O", "O", "O", "Al", "Al", "Al", "Al", "Al", "Al", "Al", "Al", "Al", "Al", "Al", "Al", "Al", "Al", "Ga", "Ga", "Ga", "Ga", "Ga", "Ga", "Ga", "Ga", "Ga", "Ga", "Ga", "Ga", "Ga", "Ga"], "cell": [[5.809, 0.0, 0.0], [-2.925066, 11.899769, 0.0], [0.0, 0.0, 20.58307]], "positions": [[0.21836, 1.962715, 0.0], [0.21836, 1.962715, 2.95376], [0.21836, 1.962715, 5.90752], [0.21836, 1.962715, 8.86128], [2.754704, 2.111545, 2.95376], [2.754704, 2.111545, 5.90752], [2.754704, 2.111545, 8.86128], [0.033759, 5.935364, 0.0], [0.033759, 5.935364, 2.95376], [0.033759, 5.935364, 5.90752], [0.033759, 5.935364, 8.86128], [2.833933, 5.91884, 2.95376], [2.833933, 5.91884, 5.90752], [2.833933, 5.91884, 8.86128], [0.085036, 9.783703, 0.0], [0.085036, 9.783703, 2.95376], [0.085036, 9.783703, 5.90752], [0.085036, 9.783703, 8.86128], [2.744145, 9.946777, 2.95376], [2.744145, 9.946777, 5.90752], [2.744145, 9.946777, 8.86128], [4.305986, 0.058262, 1.47688], [4.305986, 0.058262, 4.43064], [4.305986, 0.058262, 7.3844], [1.589529, 3.864084, 1.47688], [1.589529, 3.864084, 4.43064], [1.589529, 3.864084, 7.3844], [1.589529, 3.864084, 10.33816], [4.138182, 4.002829, 1.47688], [4.138182, 4.002829, 4.43064], [4.138182, 4.002829, 7.3844], [-1.268801, 7.844284, 1.47688], [-1.268801, 7.844284, 4.43064], [-1.268801, 7.844284, 7.3844], [-1.268801, 7.844284, 10.33816], [1.271935, 7.977441, 1.47688], [1.271935, 7.977441, 4.43064], [1.271935, 7.977441, 7.3844], [1.518174, 0.041953, 1.47688], [1.518174, 0.041953, 4.43064], [1.518174, 0.041953, 7.3844], [1.518174, 0.041953, 10.33816], [2.953981, 4.054633, 0.0], [2.953981, 4.054633, 2.95376], [2.953981, 4.054633, 5.90752], [2.953981, 4.054633, 8.86128], [-0.094406, 7.811038, 2.95376], [-0.094406, 7.811038, 5.90752], [-0.094406, 7.811038, 8.86128], [1.396392, 1.922382, 1.47688], [1.396392, 1.922382, 4.43064], [1.396392, 1.922382, 7.3844], [1.501408, 10.006443, 1.47688], [1.501408, 10.006443, 4.43064], [1.501408, 10.006443, 7.3844], [1.501408, 10.006443, 10.33816], [4.375224, 1.144055, 0.0], [4.375224, 1.144055, 2.95376], [4.375224, 1.144055, 5.90752], [4.375224, 1.144055, 8.86128], [-1.46109, 10.853336, 2.95376], [-1.46109, 10.853336, 5.90752], [-1.46109, 10.853336, 8.86128], [-0.026263, 4.848927, 1.47688], [-0.026263, 4.848927, 4.43064], [-0.026263, 4.848927, 7.3844], [2.89422, 7.009311, 1.47688], [2.89422, 7.009311, 4.43064], [2.89422, 7.009311, 7.3844], [2.89422, 7.009311, 10.33816], [0.203395, 1.934882, 11.801719], [0.203395, 1.934882, 14.728836], [0.203395, 1.934882, 17.655953], [2.757639, 2.091436, 11.801719], [2.757639, 2.091436, 14.728836], [2.757639, 2.091436, 17.655953], [2.757639, 2.091436, 0.0], [0.047462, 5.9645, 11.801719], [0.047462, 5.9645, 14.728836], [0.047462, 5.9645, 17.655953], [2.836473, 5.935269, 11.801719], [2.836473, 5.935269, 14.728836], [2.836473, 5.935269, 17.655953], [2.836473, 5.935269, 0.0], [0.126295, 9.808333, 11.801719], [0.126295, 9.808333, 14.728836], [0.126295, 9.808333, 17.655953], [2.680539, 9.964887, 11.801719], [2.680539, 9.964887, 14.728836], [2.680539, 9.964887, 17.655953], [2.680539, 9.964887, 0.0], [1.373939, 11.885154, 10.33816], [1.373939, 11.885154, 13.265277], [1.373939, 11.885154, 16.192394], [1.373939, 11.885154, 19.119511], [1.588828, 3.858448, 13.265277], [1.588828, 3.858448, 16.192394], [1.588828, 3.858448, 19.119511], [4.143072, 4.015002, 10.33816], [4.143072, 4.015002, 13.265277], [4.143072, 4.015002, 16.192394], [4.143072, 4.015002, 19.119511], [-1.259138, 7.884767, 13.265277], [-1.259138, 7.884767, 16.192394], [-1.259138, 7.884767, 19.119511], [1.295106, 8.041321, 10.33816], [1.295106, 8.041321, 13.265277], [1.295106, 8.041321, 16.192394], [1.295106, 8.041321, 19.119511], [1.509995, 0.014616, 13.265277], [1.509995, 0.014616, 16.192394], [1.509995, 0.014616, 19.119511], [2.954693, 4.054115, 11.801719], [2.954693, 4.054115, 14.728836], [2.954693, 4.054115, 17.655953], [-0.070759, 7.845654, 11.801719], [-0.070759, 7.845654, 14.728836], [-0.070759, 7.845654, 17.655953], [-0.070759, 7.845654, 0.0], [1.391774, 1.89577, 10.33816], [1.391774, 1.89577, 13.265277], [1.391774, 1.89577, 16.192394], [1.391774, 1.89577, 19.119511], [1.49216, 10.003999, 13.265277], [1.49216, 10.003999, 16.192394], [1.49216, 10.003999, 19.119511], [4.36664, 1.090225, 11.801719], [4.36664, 1.090225, 14.728836], [4.36664, 1.090225, 17.655953], [-1.482705, 10.809544, 11.801719], [-1.482705, 10.809544, 14.728836], [-1.482705, 10.809544, 17.655953], [-1.482705, 10.809544, 0.0], [-0.020172, 4.85966, 10.33816], [-0.020172, 4.85966, 13.265277], [-0.020172, 4.85966, 16.192394], [-0.020172, 4.85966, 19.119511], [2.904107, 7.040109, 13.265277], [2.904107, 7.040109, 16.192394], [2.904107, 7.040109, 19.119511]]}, "structure_after_relaxing_A": {"symbols": ["O", "O", "O", "O", "O", "O", "O", "O", "O", "O", "O", "O", "O", "O", "O", "O", "O", "O", "O", "O", "O", "O", "O", "O", "O", "O", "O", "O", "O", "O", "O", "O", "O", "O", "O", "O", "O", "O", "O", "O", "O", "O", "Al", "Al", "Al", "Al", "Al", "Al", "Al", "Al", "Al", "Al", "Ga", "Ga", "Ga", "Ga", "Ga", "Ga", "Ga", "Ga", "Ga", "Ga", "Ga", "Ga", "Ga", "Ga", "Ga", "Ga", "Ga", "Ga", "O", "O", "O", "O", "O", "O", "O", "O", "O", "O", "O", "O", "O", "O", "O", "O", "O", "O", "O", "O", "O", "O", "O", "O", "O", "O", "O", "O", "O", "O", "O", "O", "O", "O", "O", "O", "O", "O", "O", "O", "O", "O", "Al", "Al", "Al", "Al", "Al", "Al", "Al", "Al", "Al", "Al", "Al", "Al", "Al", "Al", "Ga", "Ga", "Ga", "Ga", "Ga", "Ga", "Ga", "Ga", "Ga", "Ga", "Ga", "Ga", "Ga", "Ga"], "cell": [[5.809, 0.0, 0.0], [-2.925066, 11.899769, 0.0], [0.0, 0.0, 20.58307]], "positions": [[0.210231, 1.948398, 0.006133], [0.21951, 1.959819, 2.954073], [0.21836, 1.962715, 5.90752], [0.21997, 1.961006, 8.856362], [2.754338, 2.109533, 2.95343], [2.754704, 2.111545, 5.90752], [2.754535, 2.109555, 8.85667], [0.040481, 5.950157, 0.009612], [0.034111, 5.940164, 2.955901], [0.033759, 5.935364, 5.90752], [0.03421, 5.941436, 8.855133], [2.834177, 5.920345, 2.95415], [2.833933, 5.91884, 5.90752], [2.835609, 5.921584, 8.85468], [0.106681, 9.796301, -0.038165], [0.088222, 9.783289, 2.952218], [0.085036, 9.783703, 5.90752], [0.090138, 9.784067, 8.858846], [2.745189, 9.942704, 2.947872], [2.744145, 9.946777, 5.90752], [2.748061, 9.940476, 8.863989], [4.304578, 0.050802, 1.485396], [4.305986, 0.058262, 4.43064], [4.307898, 0.056979, 7.38149], [1.589282, 3.862078, 1.476835], [1.589529, 3.864084, 4.43064], [1.59031, 3.865186, 7.382866], [1.590171, 3.862946, 10.331567], [4.139815, 4.007662, 1.48178], [4.138182, 4.002829, 4.43064], [4.139435, 4.00164, 7.381624], [-1.266907, 7.862063, 1.477958], [-1.268801, 7.844284, 4.43064], [-1.269047, 7.848143, 7.380973], [-1.266201, 7.864127, 10.330454], [1.276041, 7.98524, 1.476744], [1.271935, 7.977441, 4.43064], [1.272271, 7.978202, 7.380689], [1.512936, 0.026734, 1.473594], [1.518174, 0.041953, 4.43064], [1.519307, 0.041353, 7.382871], [1.514383, 0.027644, 10.335545], [2.95439, 4.054533, 0.009363], [2.953995, 4.054081, 2.954622], [2.953981, 4.054633, 5.90752], [2.95382, 4.055324, 8.855378], [-0.091901, 7.81791, 2.95682], [-0.094406, 7.811038, 5.90752], [-0.090705, 7.817953, 8.854006], [1.394728, 1.911939, 1.476791], [1.396392, 1.922382, 4.43064], [1.397413, 1.921283, 7.382067], [1.510474, 10.008145, 1.461033], [1.501408, 10.006443, 4.43064], [1.502774, 10.007448, 7.386436], [1.511043, 10.008594, 10.347768], [4.370522, 1.115977, -0.003213], [4.375633, 1.143537, 2.954604], [4.375224, 1.144055, 5.90752], [4.376258, 1.145463, 8.855427], [-1.458962, 10.848783, 2.956429], [-1.46109, 10.853336, 5.90752], [-1.457446, 10.84789, 8.855571], [-0.023701, 4.853144, 1.48039], [-0.026263, 4.848927, 4.43064], [-0.02594, 4.849056, 7.382513], [2.899992, 7.015617, 1.48255], [2.89422, 7.009311, 4.43064], [2.894881, 7.013001, 7.379691], [2.90127, 7.016994, 10.325362], [0.211056, 1.949297, 11.800572], [0.203395, 1.934882, 14.728836], [0.201991, 1.937558, 17.65623], [2.756747, 2.101779, 11.800582], [2.757639, 2.091436, 14.728836], [2.758175, 2.093498, 17.655726], [2.756125, 2.101266, 0.005996], [0.04124, 5.950957, 11.79749], [0.047462, 5.9645, 14.728836], [0.047281, 5.959651, 17.658253], [2.836853, 5.927582, 11.799815], [2.836473, 5.935269, 14.728836], [2.836627, 5.933734, 17.65635], [2.835403, 5.927007, 0.006872], [0.10807, 9.797194, 11.843514], [0.126295, 9.808333, 14.728836], [0.124276, 9.809257, 17.654133], [2.714741, 9.955774, 11.860832], [2.680539, 9.964887, 14.728836], [2.67968, 9.968889, 17.648823], [2.71284, 9.9568, -0.056534], [1.380825, 11.950818, 10.322312], [1.374969, 11.891287, 13.259091], [1.373939, 11.885154, 16.192394], [1.374345, 11.891888, 19.127249], [1.589324, 3.860874, 13.268777], [1.588828, 3.858448, 16.192394], [1.588459, 3.860152, 19.11984], [4.140574, 4.007293, 10.326488], [4.143023, 4.010065, 13.264129], [4.143072, 4.015002, 16.192394], [4.141328, 4.010513, 19.124436], [-1.259415, 7.87038, 13.266984], [-1.259138, 7.884767, 16.192394], [-1.260167, 7.866786, 19.120772], [1.276758, 7.985235, 10.331006], [1.293064, 8.034186, 13.267183], [1.295106, 8.041321, 16.192394], [1.292571, 8.033578, 19.118342], [1.515736, 0.028198, 13.273033], [1.509995, 0.014616, 16.192394], [1.51424, 0.029534, 19.11635], [2.954965, 4.055578, 11.797955], [2.954693, 4.054115, 14.728836], [2.954869, 4.055445, 17.656585], [-0.080763, 7.82863, 11.799782], [-0.070759, 7.845654, 14.728836], [-0.07285, 7.838819, 17.658626], [-0.082525, 7.828109, 0.007207], [1.396123, 1.912982, 10.331778], [1.3941, 1.90465, 13.26824], [1.391774, 1.89577, 16.192394], [1.392686, 1.906187, 19.119814], [1.487563, 10.00188, 13.281304], [1.49216, 10.003999, 16.192394], [1.486467, 10.001615, 19.10304], [4.371352, 1.1177, 11.809294], [4.36664, 1.090225, 14.728836], [4.365972, 1.090977, 17.656738], [-1.469729, 10.830347, 11.808181], [-1.482705, 10.809544, 14.728836], [-1.484221, 10.814146, 17.658814], [-1.470724, 10.83076, -0.000917], [-0.023323, 4.852649, 10.328952], [-0.021747, 4.857236, 13.266972], [-0.020172, 4.85966, 16.192394], [-0.02277, 4.855527, 19.122998], [2.900808, 7.036703, 13.262565], [2.904107, 7.040109, 16.192394], [2.899317, 7.033573, 19.1251]]}}, "run_times": ["r²SCAN relaxation of a strained layer in the DFT code, 2 runs (20 atoms): 23 to 41 s each on 16 vCPUs (AMD EPYC).", "r²SCAN bands and permittivity of a strained layer in the DFT code, 2 runs (20 atoms): 193 to 255 s each on 16 vCPUs (AMD EPYC).", "r²SCAN, HSE06, dielectric-dependent hybrid and spin–orbit levels of a strained layer in the DFT code, 2 runs (20 atoms): 45 to 111 s each on 16 vCPUs (AMD EPYC, Intel Xeon).", "r²SCAN relaxation of the superlattice (140 atoms): 113 s on 16 vCPUs (AMD EPYC)."]}